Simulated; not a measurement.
{"material": "amorphous SiO₂/largely crystalline HfO₂ with an oxide layer of 75% Hg and 25% Ta", "family": "dipole layers between amorphous silica and largely crystalline hafnia", "design": {"dopant": "Hg", "codopant": "Ta", "share": 25}, "added_cations_1e14_per_cm2": {"Hg": 5.44, "Ta": 1.81}, "method": "Learned potentials made this structure. NEP89 quenched the two films, and PET-MAD relaxed them, and then, with every mass set to 25 u, melted the middle of the stack at 5000 K, held it at 3200 K for 4.5 ps, cooled it to 1400 K in 9 ps and then to 100 K, and relaxed it. r²SCAN at 500 eV (PAW, Γ point, dipole correction) then relaxed it for up to 12 steps, towards 0.12 eV/Å. Atoms tagged 0 stayed where the potentials put them, and those tagged 2 moved as one body. The undoped stacks' and crystalline oxides' values were calculated beforehand in the DFT code, with the same PAW files. A threshold shift is the vacuum step of a blank, which is the same stack with a layer of HfO₂, less this stack's.", "check_against_measurements": "This method missed its check: for six elements, differences between mean shifts were 0.32 V off, where 0.25 was allowed and predicting no change gives 0.44. That supports a large change's direction, and not its size. The other quantities are unchecked. No measured shift was compared for Hg.", "limits": "There is no silicon channel, gate metal or fixed charge, and the layer was put at the interface by hand. The potentials have no explicit long-range electrostatics. PET-MAD's energies favour large dipoles more than r²SCAN's do, so it probably exaggerates differences between layers. The slab's free faces can set its gap. The melt's height is fixed by an assumed volume for each oxide, which the added thickness mostly repeats.", "note": "This is one small glass. Its step scatters from glass to glass by 0.6 to 1.2 V, depending on the layer, so only the mean of many is a prediction. A state's shares are as the DFT code divides it among the atoms, and another division would give other shares.", "zero_of_the_shifts": "The blank only adds HfO₂ to HfO₂, which should shift nothing, yet its vacuum step lies 0.26 ± 0.05 V from that of the stack with no layer, for an unknown cause. So the zero of these shifts is unsure by about that much, and those from the blank were mostly more negative than the measured ones.", "r2SCAN": {"vacuum_step_hafnia_less_silica_eV": -0.362, "slab_gap_eV": 1.095, "highest_filled_state_shares": {"O": 0.95, "Si": 0.0, "Hf": 0.05, "Hg": 0.0, "Ta": 0.0}, "lowest_empty_state_shares": {"O": 0.49, "Si": 0.02, "Hf": 0.02, "Hg": 0.47, "Ta": 0.0}, "threshold_shift_V": -1.637, "largest_force_left_eV_per_angstrom": 3.475, "dopants": {"Hg": {"effective_coordination_number": 2.23, "oxygen_bond_angstrom": 2.063, "share_of_its_oxygens_on_Si": 0.33, "share_of_its_oxygens_on_Hf": 0.5}, "Ta": {"effective_coordination_number": 5.7, "oxygen_bond_angstrom": 1.98, "share_of_its_oxygens_on_Si": 0.0, "share_of_its_oxygens_on_Hf": 0.92}}, "Si_O_Si_bridges": 46, "oxygens_on_one_Si": 4, "O_O_bonds": 0}, "HSE06_on_that_structure": {"vacuum_step_hafnia_less_silica_eV": -0.325, "slab_gap_eV": 2.077}, "structure_from_the_learned_potentials": {"cell_angstrom": [10.5, 10.5, 29.0], "elements": "O O O O Si O O Si O O O Si O O Si O O Si O O O O O O O O O O Si O Si O Si O O Si O Si O O O O Si O Si O O Si O O Si Si Si O O Si O O O O O Si Si O Si Si O Si Si Si O O O O O O O O O O O Hf Hf O Hf Hf O O O O O O O O O O O O O Hf O Hf O Hf O O O Hf O O O O Hf O O O O O Hf O Hf O Hf Hf Hf Hf Hf Hf Hf Hf O O O Hf Hf O O Hf O O O Hf O Hf O Hg O Hg Hg Hg Hg O O O O Hg O Ta O O O O Ta", "tags": "1011110101001111001100110100100110001000100101010101011100000001010010011121111122212121112221212222221212111222111122121121111121221222222211121111111111111111111", "positions_angstrom": [[1.219, 1.806, 9.918], [8.316, 8.392, 5.335], [4.77, 4.445, 11.649], [1.875, 0.077, 12.105], [1.665, 2.669, 11.245], [8.851, 4.781, 12.123], [6.318, 6.711, 5.156], [4.058, 3.744, 10.32], [1.421, 1.264, 5.41], [6.545, 0.745, 10.087], [6.534, 1.057, 5.835], [5.37, 5.598, 5.848], [4.329, 9.757, 10.225], [4.403, 4.852, 9.186], [8.73, 8.946, 11.357], [0.24, 3.027, 11.946], [9.181, 1.003, 5.476], [1.27, 0.757, 8.707], [7.925, 10.14, 12.066], [8.185, 2.205, 11.66], [0.269, 9.429, 5.611], [5.67, 9.144, 5.643], [8.448, 7.505, 12.094], [3.53, 7.462, 9.042], [2.613, 5.385, 7.451], [6.809, 5.848, 10.899], [7.86, 4.992, 8.012], [8.038, 2.604, 7.193], [5.539, 5.887, 11.918], [3.978, 0.631, 5.611], [2.709, 4.539, 6.067], [9.222, 6.198, 9.932], [3.802, 8.195, 10.472], [3.137, 3.019, 6.364], [5.168, 0.045, 7.908], [8.206, 8.943, 8.235], [1.281, 9.841, 9.485], [0.126, 0.5, 5.994], [1.202, 4.577, 5.475], [2.591, 0.856, 7.78], [2.444, 3.893, 10.483], [9.595, 8.329, 7.657], [6.825, 8.054, 5.918], [4.715, 7.233, 11.411], [2.78, 1.459, 6.279], [4.411, 2.145, 9.814], [8.992, 4.563, 5.673], [8.34, 6.093, 11.299], [10.44, 6.802, 5.682], [5.851, 1.222, 12.612], [10.389, 5.257, 6.155], [1.324, 9.477, 11.085], [3.793, 6.082, 8.292], [10.309, 9.115, 11.48], [9.348, 3.626, 9.778], [7.064, 0.992, 11.627], [3.939, 5.173, 5.179], [8.042, 10.459, 7.67], [7.034, 8.044, 7.546], [0.086, 0.824, 7.606], [4.993, 6.322, 7.249], [9.786, 8.22, 6.041], [7.77, 4.099, 6.663], [8.202, 8.875, 9.824], [9.235, 4.966, 8.882], [5.044, 0.593, 9.488], [6.305, 4.276, 6.004], [5.329, 0.082, 6.285], [9.258, 3.364, 11.389], [7.97, 1.132, 6.558], [10.423, 5.112, 7.79], [2.349, 8.215, 11.194], [2.665, 3.785, 16.169], [9.64, 3.686, 20.232], [5.646, 7.023, 23.79], [0.486, 2.374, 15.476], [4.99, 9.557, 14.554], [7.425, 5.415, 18.182], [4.622, 0.028, 20.197], [7.038, 3.546, 19.81], [8.408, 1.772, 22.027], [1.688, 8.769, 23.416], [4.275, 0.02, 22.316], [2.865, 0.655, 15.585], [9.522, 3.522, 22.316], [5.904, 5.225, 19.711], [5.686, 5.267, 21.834], [9.028, 4.001, 16.311], [7.832, 1.789, 18.166], [9.586, 7.116, 20.177], [8.088, 7.018, 23.842], [2.836, 0.02, 23.84], [3.159, 5.27, 22.028], [4.54, 5.245, 18.208], [0.395, 7.022, 23.788], [7.052, 0.054, 19.916], [5.646, 3.519, 23.791], [0.438, 8.768, 21.831], [2.836, 3.519, 23.844], [1.688, 5.269, 23.416], [8.087, 0.019, 23.84], [6.94, 8.769, 23.417], [4.478, 7.022, 20.198], [1.688, 1.768, 23.416], [9.978, 5.776, 18.111], [0.436, 5.27, 21.83], [9.745, 0.003, 20.193], [0.755, 8.649, 19.713], [7.342, 8.762, 18.224], [3.159, 1.771, 22.027], [8.41, 8.769, 22.027], [8.408, 5.271, 22.026], [0.628, 4.404, 16.482], [4.544, 3.518, 20.173], [10.343, 0.755, 17.859], [4.898, 2.106, 18.021], [8.087, 3.521, 23.843], [5.686, 1.762, 21.834], [3.232, 6.837, 18.57], [0.436, 1.761, 21.832], [0.192, 7.859, 16.439], [6.986, 7.05, 19.949], [6.939, 1.768, 23.418], [5.766, 8.889, 19.717], [8.56, 10.431, 18.584], [0.706, 4.984, 19.692], [0.875, 1.562, 19.569], [8.611, 3.677, 18.367], [4.273, 3.521, 22.32], [3.373, 3.377, 18.291], [2.836, 7.019, 23.841], [5.687, 8.768, 21.833], [2.019, 5.173, 18.068], [9.525, 0.021, 22.315], [6.939, 5.27, 23.418], [3.159, 8.77, 22.026], [0.396, 3.522, 23.786], [4.274, 7.022, 22.317], [5.646, 0.021, 23.789], [0.395, 0.02, 23.788], [1.968, 3.33, 19.925], [5.928, 1.799, 19.672], [1.761, 8.082, 17.753], [9.524, 7.02, 22.314], [1.777, 10.309, 19.817], [2.855, 3.122, 14.258], [9.8, 8.628, 18.199], [3.58, 10.258, 13.218], [6.516, 0.476, 14.713], [8.213, 2.254, 15.412], [7.341, 6.668, 14.858], [0.472, 9.695, 15.7], [5.997, 6.005, 13.47], [0.169, 3.338, 18.178], [0.766, 6.192, 15.58], [3.982, 9.834, 16.714], [2.174, 1.656, 17.917], [1.144, 0.9, 16.363], [1.781, 6.881, 20.02], [2.786, 2.366, 12.395], [8.62, 7.319, 16.325], [4.548, 8.42, 18.085], [8.39, 7.076, 18.581]]}, "structure_after_r2SCAN": {"cell_angstrom": [10.5, 10.5, 29.0], "elements": "O O O O Si O O Si O O O Si O O Si O O Si O O O O O O O O O O Si O Si O Si O O Si O Si O O O O Si O Si O O Si O O Si Si Si O O Si O O O O O Si Si O Si Si O Si Si Si O O O O O O O O O O O Hf Hf O Hf Hf O O O O O O O O O O O O O Hf O Hf O Hf O O O Hf O O O O Hf O O O O O Hf O Hf O Hf Hf Hf Hf Hf Hf Hf Hf O O O Hf Hf O O Hf O O O Hf O Hf O Hg O Hg Hg Hg Hg O O O O Hg O Ta O O O O Ta", "tags": "1011110101001111001100110100100110001000100101010101011100000001010010011121111122212121112221212222221212111222111122121121111121221222222211121111111111111111111", "positions_angstrom": [[1.198, 1.765, 9.952], [8.316, 8.392, 5.335], [4.865, 4.121, 11.456], [1.2, 0.109, 12.02], [1.66, 2.6, 11.304], [8.769, 4.777, 12.117], [6.318, 6.711, 5.156], [4.036, 3.606, 10.16], [1.421, 1.264, 5.41], [6.468, 0.725, 10.239], [6.534, 1.057, 5.835], [5.37, 5.598, 5.848], [4.355, 9.701, 10.218], [4.372, 4.823, 9.151], [8.652, 8.831, 11.3], [0.263, 3.162, 11.936], [9.181, 1.003, 5.476], [1.27, 0.757, 8.707], [8.052, 10.128, 12.077], [8.322, 2.183, 11.576], [0.269, 9.429, 5.611], [5.67, 9.144, 5.643], [8.186, 7.484, 12.077], [3.431, 7.457, 9.015], [2.613, 5.385, 7.451], [6.724, 5.736, 10.889], [7.86, 4.992, 8.012], [8.038, 2.604, 7.193], [5.342, 5.676, 11.715], [3.978, 0.631, 5.611], [2.709, 4.539, 6.067], [9.15, 6.189, 9.947], [3.744, 8.18, 10.443], [3.137, 3.019, 6.364], [5.168, 0.045, 7.908], [8.206, 8.943, 8.235], [1.263, 9.804, 9.426], [0.126, 0.5, 5.994], [1.202, 4.577, 5.475], [2.591, 0.856, 7.78], [2.464, 3.78, 10.499], [9.595, 8.329, 7.657], [6.825, 8.054, 5.918], [4.614, 7.086, 11.261], [2.78, 1.459, 6.279], [4.361, 2.034, 9.688], [8.992, 4.563, 5.673], [8.228, 6.074, 11.288], [10.44, 6.802, 5.682], [6.187, 1.476, 12.771], [10.389, 5.257, 6.155], [1.154, 9.392, 10.997], [3.793, 6.082, 8.292], [10.233, 8.66, 11.192], [9.386, 3.634, 9.76], [7.27, 0.984, 11.625], [3.939, 5.173, 5.179], [8.042, 10.459, 7.67], [7.034, 8.044, 7.546], [0.086, 0.824, 7.606], [4.993, 6.322, 7.249], [9.786, 8.22, 6.041], [7.77, 4.099, 6.663], [8.019, 8.893, 9.812], [9.235, 4.966, 8.882], [5.043, 0.521, 9.478], [6.305, 4.276, 6.004], [5.329, 0.082, 6.285], [9.298, 3.426, 11.364], [7.97, 1.132, 6.558], [10.423, 5.112, 7.79], [2.368, 8.348, 11.269], [0.945, 4.386, 15.738], [7.749, 4.156, 19.678], [3.694, 7.605, 23.288], [-1.239, 3.02, 14.861], [3.879, 9.853, 14.999], [5.488, 6.013, 17.622], [2.705, 0.612, 19.665], [5.099, 4.088, 19.227], [6.456, 2.354, 21.526], [-0.264, 9.35, 22.915], [2.322, 0.602, 21.816], [0.993, 1.12, 15.203], [7.57, 4.104, 21.815], [4.009, 5.816, 19.208], [3.734, 5.848, 21.332], [7.134, 4.536, 15.672], [6.034, 2.34, 17.483], [7.713, 7.647, 19.692], [6.135, 7.6, 23.341], [0.884, 0.601, 23.339], [1.207, 5.852, 21.527], [2.627, 5.817, 17.728], [-1.557, 7.603, 23.287], [5.157, 0.693, 19.407], [3.694, 4.101, 23.29], [-1.514, 9.35, 21.33], [0.884, 4.101, 23.343], [-0.265, 5.851, 22.915], [6.135, 0.601, 23.339], [4.988, 9.35, 22.916], [2.583, 7.559, 19.717], [-0.264, 2.349, 22.915], [7.973, 6.243, 17.64], [-1.516, 5.852, 21.329], [7.829, 0.682, 19.688], [-1.092, 9.285, 19.273], [5.491, 9.371, 17.811], [1.207, 2.353, 21.526], [6.458, 9.351, 21.526], [6.455, 5.852, 21.525], [-1.136, 4.962, 15.946], [2.618, 4.078, 19.67], [8.476, 1.315, 17.295], [2.907, 2.577, 17.552], [6.135, 4.103, 23.342], [3.734, 2.343, 21.333], [1.362, 7.439, 18.088], [-1.516, 2.342, 21.331], [-1.613, 8.554, 15.989], [5.094, 7.603, 19.47], [4.987, 2.35, 22.917], [3.927, 9.46, 19.253], [6.687, 11.042, 18.058], [-1.265, 5.613, 19.189], [-1.107, 2.221, 19.075], [6.676, 4.223, 17.814], [2.321, 4.103, 21.819], [1.452, 4.009, 17.895], [0.884, 7.601, 23.34], [3.735, 9.349, 21.332], [0.092, 5.76, 17.56], [7.572, 0.602, 21.814], [4.987, 5.851, 22.917], [1.207, 9.351, 21.526], [-1.556, 4.103, 23.285], [2.322, 7.603, 21.816], [3.694, 0.602, 23.288], [-1.557, 0.602, 23.287], [0.007, 3.964, 19.429], [3.965, 2.354, 19.252], [-0.043, 8.735, 17.235], [7.572, 7.602, 21.814], [-0.14, 10.955, 19.281], [1.804, 3.307, 14.251], [7.989, 9.243, 17.78], [2.424, 10.312, 13.645], [5.325, 0.326, 14.177], [6.536, 3.089, 14.452], [5.933, 7.053, 14.704], [-1.478, 10.364, 15.135], [5.356, 5.62, 13.314], [-1.747, 3.886, 17.559], [-1.214, 6.8, 15.157], [1.997, 10.908, 17.007], [0.253, 2.307, 17.42], [-0.758, 1.534, 15.846], [-0.119, 7.474, 19.493], [2.568, 2.318, 12.62], [6.83, 8.11, 15.998], [2.681, 9.023, 17.683], [6.523, 7.639, 18.121]]}, "run_times": ["melt and quench of 2 cells with the learned potential PET-MAD, 64 runs (163 atoms): 2,090 to 4,747 s each on 4 vCPUs (AMD EPYC, Intel Xeon).", "r²SCAN relaxation, 121 runs (163 atoms): 178 to 1,068 s each on 16 vCPUs (AMD EPYC, Intel Xeon).", "HSE06 single point, 3 runs (163 atoms): 569 to 988 s each on 16 vCPUs (AMD EPYC, Intel Xeon)."]}